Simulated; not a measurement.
{"formula": "KCuCdS2", "space_group": "P2/c", "property": "effective masses", "method": {"name": "r²SCAN+rVV10 without spin–orbit coupling or phonons, as the bare bands' conductivity masses, averaged over each edge's carriers at 300 K", "program": "The DFT code and BoltzTraP2 26.3.1", "known_error": "In our tests against HSE06 with spin–orbit coupling, r²SCAN's mean masses were 8% off for the electrons of 12 semiconductors and 13% off for the holes of nine, which were mostly too light."}, "notes": ["A carrier's mass is the harmonic mean over directions.", "The distance to the next band is the least at one k-point, among the states within 0.1 eV of the edge.", "Coordinates of k are in the reciprocal axes of the conventional cell.", "The remaining notes are on the crystal's structure and ground state.", "r²SCAN+rVV10 puts Cu's and Ag's filled d levels too high, so such a compound's gap is typically 0.6 to 1.1 eV too narrow, and can close."], "structure": {"cell": {"a": 7.078, "b": 5.045, "c": 6.978, "beta": 104.6}, "sites": [["K", "2e", 0, 0.2771, 0.25], ["Cu", "2b", 0.5, 0.5, 0], ["Cd", "2f", 0.5, 0.9886, 0.25], ["S", "4g", 0.2681, 0.2202, 0.9455]], "relaxed_in": "r²SCAN+rVV10", "starting_structure": "a calculated one from the Alexandria database"}, "values": {"electron_mass_mₑ": 0.5, "electron_masses_by_direction_mₑ": {"at 8° from the normal to the bc plane": 0.36, "at 8° from c": 0.45, "along b": 0.98}, "electron_density_of_states_mass_mₑ": 0.64, "effective_density_of_conduction_states_at_300_K_per_cm3": 1.3e+19, "conduction_bottom_at": "Γ", "distance_to_the_next_conduction_band_eV": 0.13, "hole_mass_mₑ": 1.4, "hole_masses_by_direction_mₑ": {"at 3° from the normal to the bc plane": 0.88, "along b": 1.4, "at 3° from c": 3.0}, "hole_density_of_states_mass_mₑ": 1.4, "effective_density_of_valence_states_at_300_K_per_cm3": 4.4e+19, "valence_top_at": "zone-boundary point k = (0.5, 0.5, 0)", "distance_to_the_next_valence_band_eV": 0.22}, "ground_state": {"method": "r²SCAN+rVV10", "program": "dft", "energy_above_hull_meV_per_atom": 16, "magnetic_order": "none"}, "run_times": {"this_property": ["r²SCAN+rVV10 single point with band energies, 6 runs (10 atoms, 40 k-points): from 5 s (bands at 65 k-points) to 19 s (bands at 292 k-points) on 16 vCPUs, summing to 71 s.", "r²SCAN+rVV10 single point with band energies (10 atoms, 40 k-points, bands at 1 k-point): 5 s on 4 vCPUs (AMD EPYC).", "BoltzTraP2, band interpolation and Boltzmann transport (10 atoms, 5 bands, 689 irreducible k-points): 28 s on 4 vCPUs (AMD EPYC).", "Together these used 21 vCPU-minutes."]}}